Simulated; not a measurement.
{"formula": "Rb3KNp2Se6", "space_group": "C2/m", "property": "refractive index and optical absorption", "method": {"name": "r²SCAN+rVV10 by independent particles, moved to HSE06's gap, without excitons, local fields, phonons or spin–orbit coupling", "program": "dft", "known_error": "We have no test on magnets, and in our tests on 54 other crystals with direct gaps over 1.2 eV, it missed the refractive index measured below the gap by 3% on average."}, "notes": ["In a magnet one shift for all transitions is crude, and those within an ion's own shell, which colour many such crystals, are missing. With Np, spin–orbit coupling could lower the edge by anything from almost nothing to about 1.2 eV, and no value from this spectrum is corrected for that. If p, d or f levels of Np form a band edge, spin–orbit coupling mixes them, which can brighten a weak or forbidden transition, though not one that parity forbids, and can shrink the spread between polarisations. r²SCAN+rVV10 misplaces the f levels of Np, so the transitions from or to them are unreliable.", "Spin–orbit coupling, which is left out, splits a partly filled f shell, and may change the gap and this spectrum markedly.", "The onsets share the error of HSE06's gap. We have no test on such magnets, and in our tests on four magnetic dioxides of actinides HSE06 missed the measured gap by 0.3 eV on average.", "Coordinates of k are in the reciprocal axes of the conventional cell.", "The remaining notes are on the crystal's structure and ground state.", "A partly filled 5f shell has several states in r²SCAN, and a calculation can end in one that is up to 0.1 eV per atom above the lowest, with another gap and another ranking of the magnetic orders.", "The ground state's moments on neptunium are the spins alone, without the orbital moments that spin–orbit coupling brings. The real moments on neptunium, and their order, may be quite different, or they may vanish.", "r²SCAN puts the filled 5f levels of neptunium too high and the empty ones too low, so the real gap may be much wider than r²SCAN's.", "With spin–orbit coupling a gap in r²SCAN+rVV10 is usually too narrow, so it needn't be nearer the real one than the gap without.", "r²SCAN+rVV10 can choose the wrong magnetic order, or give one to a crystal that really has none."], "caution": "The crystal's structure or ground state is in some doubt; see the notes after the results.", "structure": {"cell": {"a": 19.929, "b": 4.303, "c": 9.469, "beta": 106.08}, "sites": [["Rb", "2a", 0, 0, 0], ["Rb", "4i", 0.3461, 0, 0.6675], ["K", "2c", 0, 0, 0.5], ["Np", "4i", 0.3319, 0, 0.1689], ["Se", "4i", 0.1725, 0, 0.6343], ["Se", "4i", 0.1804, 0, 0.0477], ["Se", "4i", 0.4717, 0, 0.2403]], "relaxed_in": "r²SCAN+rVV10", "starting_structure": "a calculated one from the Alexandria database"}, "values": {"refractive_index_at_long_wavelengths": 2.28, "electronic_permittivity": 5.2, "refractive_index_at_589_nm": 2.66, "refractive_index_at_589_nm_by_polarisation": {"at 13° from c": 2.32, "along b": 2.81, "at 29° from a": 2.82}, "birefringence_at_long_wavelengths": 0.231, "birefringence_at_589_nm": 0.496, "abbe_number": null, "onset_of_direct_absorption_at_1_per_μm_eV": 1.91, "onset_above_band_gap_eV": 0.1, "onset_of_direct_absorption_at_10_per_μm_eV": 2.44, "direct_absorption_at_589_nm_per_μm": 1.2, "efficiency_of_an_ideal_solar_cell_0.5_μm_thick_by_direct_absorption_percent": 21.4}, "ground_state": {"method": "r²SCAN+rVV10", "program": "dft", "energy_above_hull_meV_per_atom": 37, "magnetic_order": "antiferromagnetic", "kind_of_order_is_decided_in_this_method": false}, "notes_on_the_results": {"notes": ["Every transition is moved up by 0.88 eV, which makes the least direct gap 1.91 eV, as in HSE06. The band gap in HSE06 is 1.82 eV, and without phonons nothing is absorbed between the two.", "The transition across r²SCAN+rVV10's least direct gap, at a point near k = (1.08, 0.31, −0.42), is forbidden or nearly so: its Kane energy 2|p|²/m is under 0.01 eV. No transition at that point up to 3.0 eV higher has a mean Kane energy of 1 eV.", "Some polarisation reaches 1 per μm at 1.91 eV, and at 2.16 eV all of them do, a spread of 0.25 eV. The first polarisation lies along b and the last at 49° from a, 90° apart.", "Up to 9 eV, the mean ε₂, smoothed by 0.1 eV, has 5 peaks, of which the lowest in energy and the most prominent are 2.6 at 2.5 eV, 3.6 at 3.9 eV, 5.0 at 5.1 eV and 4.9 at 8.5 eV.", "Light of 589 nm lies above the direct gap, so the index there is the real part of a complex one, which we haven't tested and which can change fast with the wavelength. The mean index doesn't rise from 656 nm to 486, where it is 2.57 and 2.36, so it has no Abbe number.", "Sunlight (AM1.5G) offers 19.2 mA/cm² above the band gap of 1.82 eV, of which a film 500 nm thick on a mirror, with no reflection at its front, absorbs 15.4 by direct transitions. With only the radiative loss of a perfect absorber with that gap, a film's efficiency would be 21.4%.", "The remaining notes are on the crystal's structure and ground state.", "Against the structure on which the magnetic orders were first compared, the lowest one's relaxation strains the crystal by up to 1.9%."]}, "run_times": {"this_property": ["HSE06 single point with band energies, 2 runs (12 atoms, 30 k-points, bands at 8 k-points, spin-polarised): 18 to 23 min each on 16 vCPUs (Intel Xeon).", "PBEsol+U single point, 2 runs (12 atoms, 10 k-points, spin-polarised): 44 s to 3.3 min each on 4 vCPUs (Intel Xeon).", "PBEsol+U search for the lowest filling of the orbitals (12 atoms, 10 k-points, spin-polarised, light settings): 9.9 min on 4 vCPUs (Intel Xeon).", "r²SCAN+rVV10 single point with independent-particle optics, 2 runs (12 atoms, 288 k-points, spin-polarised): 5.5 min (1 k-point for the optics, 44 empty bands) and 52 min (92 empty bands, k·p interpolation between the k-points) on 16 vCPUs (Intel Xeon).", "Together these used 27 vCPU-hours."]}}